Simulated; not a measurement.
{"formula": "Ba7LaRh3", "space_group": "R3m", "property": "plasma frequency and Fermi velocity", "method": {"name": "r²SCAN+rVV10", "program": "The DFT code and BoltzTraP2 26.3.1", "known_error": "In our tests on 28 metals, its plasma frequencies missed the measured ones by 13% in the median and were mostly too high, most of all in the magnets Fe and FeSn, at 1.7 and 2.6 times the measured."}, "notes": ["BoltzTraP2 interpolated the bands from 904 irreducible k-points. The sums over the Fermi surface are at 300 K, without spin–orbit coupling. The plasma frequency is Drude's, unscreened. All electrons are taken to have one mean free path λ, which isn't calculated. Correlations that make electrons heavier are left out.", "These are the figures of the magnetic order that is given, and can change much with that order."], "caution": "The crystal's structure or ground state is in some doubt; see the notes after the results.", "values": {"plasma_frequency_eV": 2.39, "rms_fermi_velocity_1e5_m_per_s": 4.18, "resistivity_times_mean_free_path_1e-16_ohm_m2": 37.0, "lowest_plasma_frequency_eV": 2.39, "highest_plasma_frequency_eV": 2.41, "resistivity_times_mean_free_path_along_best_axis_1e-16_ohm_m2": 35.9, "resistivity_times_mean_free_path_along_worst_axis_1e-16_ohm_m2": 37.6, "spin_polarisation_of_current_percent": 8}, "structure": {"cell": {"a": 8.807, "c": 21.536}, "sites": [["Ba", "3a", 0, 0, 0], ["Ba", "9b", 0.1635, 0.8365, 0.3258], ["Ba", "9b", 0.1691, 0.8309, 0.8194], ["La", "3a", 0, 0, 0.469], ["Rh", "9b", 0.1751, 0.8249, 0.0774]], "relaxed_in": "r²SCAN+rVV10", "starting_structure": "a calculated one from the Alexandria database"}, "ground_state": {"method": "r²SCAN+rVV10", "program": "dft", "energy_above_hull_meV_per_atom": null, "magnetic_order": "ferrimagnetic"}, "notes_on_the_results": {"notes": ["The plasma frequency is 2.39 eV in the ab plane and 2.41 along c, with a root mean square of 2.39.", "The resistivity times λ is 37.6 × 10⁻¹⁶ Ω m² in the ab plane and 35.9 along c, with a harmonic mean of 37.0.", "The mean plasma frequency is 1.76 eV for the majority spin and 1.62 eV for the minority spin, which add in squares. In these sums the two spins have 0.31 and 0.23 states per eV and atom, with root-mean-square velocities of 4.08 and 4.32 × 10⁵ m/s. With one relaxation time, the current's spin polarisation is 8%, in favour of the majority spin.", "The remaining notes are on the crystal's structure and ground state.", "The crystal's relaxation moved far from the starting structure.", "The crystal's relaxation began in space group Cm with 11 atoms in the primitive cell, and ended within 0.03 Å of the higher symmetry of space group R3m.", "The spin density's absolute value adds up to 1.51 μB per formula unit, and the moments within atomic spheres, without their signs, to 0.06. Before it's relaxed, this state lies 6.9 meV per atom below the one without spin. DFT often gives a metal weak moments that the real one lacks, so this one's may not be real.", "The energy above the hull has no value, since the competing phases weren't searched for spins that no one atom holds, which could lower them too. The crystal's state without spin lies at least 41 meV per atom above the hull, by our list of measured and predicted phases in the same method, and perhaps much more."]}, "run_times": {"this_property": ["r²SCAN+rVV10 single point with band energies (11 atoms, 192 k-points, bands at 50 k-points, spin-polarised): 17 min on 4 vCPUs (Intel Xeon).", "r²SCAN+rVV10 single point with band energies, 7 runs (11 atoms, 192 k-points, spin-polarised): from 6.0 min (bands at 320 k-points) to 17 min (bands at 353 k-points) on 16 vCPUs (Intel Xeon), summing to 67 min.", "BoltzTraP2, band interpolation and Boltzmann transport, 4 runs (11 atoms): from 5 s (11 bands, 50 irreducible k-points) to 7 s (12 bands, 904 irreducible k-points) on 4 vCPUs (AMD EPYC), summing to 24 s.", "Together these used 19 vCPU-hours."]}}